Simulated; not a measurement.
{"formula": "Mo3Sb7", "space_group": "Im-3m", "property": "sound speeds, the Debye temperature, and rough estimates of the thermal conductivity", "method": {"name": "Christoffel's equation for sound, starting from the crystal as relaxed in rVV10", "program": "VASP 6.6.1", "run_in": "rVV10", "by_quantity": ["Debye temperature, longitudinal speed of sound, transverse speed of sound: rVV10, from the elastic constants"], "in_general": "The elastic constants, from strained cells in the ground state's own method, give the speeds and the Debye temperature. Cahill's model gives the conductivity of a glass, and Slack's formula a rough one for the crystal, with no scattering calculated and the anharmonicity guessed from Poisson's ratio. In our test on 51 measured crystals, with r²SCAN's elastic constants, Slack's was typically off by a factor of 2.6, either way. The ground state's own program gives the stresses. Our own scripts fit the elastic constants to them, and apply the published formulas."}, "values": {"longitudinal_sound_speed_of_a_polycrystal_in_km/s": 4.5, "shear_sound_speed_of_a_polycrystal_in_km/s": 2.44, "Debye_mean_of_the_sound_speeds_in_km/s": 2.72, "highest_sound_speed_in_any_direction_in_km/s": 4.63, "lowest_sound_speed_in_any_direction_in_km/s": 2.2, "acoustic_impedance_of_a_polycrystal_in_MRayl": 36.4, "Debye_temperature_from_the_elastic_constants_in_K": 283, "least_lattice_thermal_conductivity_at_300_K_by_Cahill's_model_in_W/(m_K)": 0.6, "lattice_thermal_conductivity_at_300_K_by_Slack's_formula_in_W/(m_K)": null}, "structure": {"cell": {"a": 9.776}, "sites": [["Mo", "12e", 0.3424, 0, 0], ["Sb", "12d", 0.25, 0, 0.5], ["Sb", "16f", 0.1609, 0.1609, 0.1609]], "relaxed_in": "rVV10", "starting_structure": "a calculated one from the Alexandria database"}, "notes_on_the_results": {"notes": ["Sound, from the elastic constants by VASP's rVV10: in a polycrystal 4.50 km/s lengthwise and 2.44 in shear, from a bulk modulus of 99.3 GPa, a shear modulus of 48.4 GPa and a density of 8.10 g/cm³. Its acoustic impedance is 36.4 MRayl.", "The three waves' speeds in km/s are 4.32, 2.62 and 2.62 along a. Over all directions they range from 2.20 to 4.63.", "Debye temperature: 283 K, from a mean speed of 2.72 km/s, which is over the single crystal's directions and weights the slowest waves most.", "Cahill's model gives 0.60 W/(m K) at 300 K for the conductivity that its lattice would have as a glass, which is roughly the least that it could have.", "In rVV10 it is a metal, whose electrons carry and scatter heat, so Slack's estimate is left out."]}, "run_times": {"this_calculation": ["The learned potential PET-OMat, finite-difference Hessian to precondition DFT's relaxation, 2 runs (20 atoms): 12 to 13 s each on 4 vCPUs (AMD EPYC).", "VASP, rVV10 relaxation in a fixed cell for the elastic constants, 2 runs (20 atoms, 7×7×7 k-mesh): 51 min (6 steps) and 94 min (8 steps) on 32 vCPUs.", "Together these used 77 vCPU-hours."]}}